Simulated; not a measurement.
{"kind": "a ferroelectric domain wall's energy and its barrier to moving", "material": "ZrO₂", "phase": "the polar orthorhombic phase (Pca2₁), with its long axis a, its polar and spacer layers of oxygen stacked along b, and its polar axis c. Its non-polar parent is taken as the cubic fluorite", "condition": "a bulk crystal strained across its polar axis, by +2% in both directions, with c relaxed, as in a film", "wall": "180° wall on (100), with the tetragonal pattern kept and the polar layers in register", "domains": "B is A under the operation (−a,b,−c) about a cation's site of the cubic fluorite. The tetragonal pattern is the oxygen columns' alternating shift along a.", "route": "As the wall moves, each oxygen stays within its own tetrahedron of cations.", "method": "Plane-wave PAW DFT at 0 K, with no applied field and no zero-point energy, in our DFT code, whose builds are named with the runs below. The main method is r²SCAN+rVV10, on whose forces the structures were relaxed. The periodic cell has 120 sites and two walls, and is 54 Å long. Its first two vectors are the single domain's, and its third was free, under that domain's own stress, so that the energies are enthalpies. The two domains were joined at a plane and relaxed, from 1 start. The learned potential PET-MAD then relaxed 15 shaken or shifted copies of one wall, and found no other low form that passed our tests. The step is a climbing elastic band of 7 images, on which one wall moves by 2.69 Å to its next like place, everywhere at once. PET-MAD relaxed 6 starting paths, and DFT 2 of them, with steps that the potential proposed. For those starts and steps, a rough term for long-range electric fields was added to the potential. All that was done again in r²SCAN and PBEsol, each from its own relaxed crystal. The values in LDA and HSE06 are single points on the main method's structures, stretched to each one's own lattice, which tend to agree better than separate relaxations would. Our DFT code's energies are on a 4×4×1 k-mesh through Γ, where the relaxations had it shifted, at a cutoff of 540 eV (510 in HSE06). Its search for lower electronic states was on for each of those points, which were closed shells, without spin. A real wall moves far more easily, by small nuclei and with the help of heat.", "numerical_checks": "In a few early wurtzites and PbTiO₃, VASP's wall energies and barriers on the same structures lay within 3% of these. In 19 walls a search three times as wide changed no energy by over 0.1%, and lowered no barrier by over 3.4 mJ/m² (7%). In short cells of 17 wurtzites and PbTiO₃ the RPA's wall energies lay 3 to 14% over r²SCAN's, and its barriers within 9%. In AgI, CuI and CuBr its energies were 25 to 290% higher, and its barriers up to 41%. In nine fluorites its energies lay within 3%, but for the Pbca wall's, which were about 10 mJ/m² (35 to 71%) lower, and its barriers were up to 54% higher. In longer cells GaN's values moved by under 1%, and the energy and barrier of PbTiO₃'s 90° wall by 1.5 and 11%.", "series": ["The 180° wall on (100), with the tetragonal pattern kept and the polar layers in register, moving so that each oxygen stays within its own tetrahedron of cations, in bulk ZrO₂ that is strained across its polar axis, changing the biaxial strain"], "lab_check": "No measured wall energy, barrier or binding energy was found for HfO₂ or ZrO₂, so these values are unchecked. Of the first twelve 180° walls calculated in Hf₀.₅Zr₀.₅O₂, the main method's lowest is the one that is locally Pbca, which is the one that has been imaged (PMC8814215). That is a weak test, since earlier calculations agree. A preprint's line scans find more La at two of HfO₂'s walls than in the domains (arXiv:2603.15041), and our mark, set beforehand, was that La paired with a vacancy binds by over 0.05 eV at more than half of the walls. It does so at four of the six that were calculated, one of them by only 0.07 eV, and the other two give no binding, since the vacancy hops. That too is weak, as it tests only a sign, and our rule for telling a hop was settled after those runs.", "doubts": ["Some of these results are doubtful; see the notes after them."], "wall_energy_mJ_per_m2": {"r²SCAN+rVV10": 166.1, "r²SCAN": 138.2, "PBEsol": 149.2, "LDA": 185.6, "HSE06": 120.1}, "barrier_to_one_step_mJ_per_m2": {"r²SCAN+rVV10": 74.2, "r²SCAN": 73.7, "PBEsol": 87.1, "LDA": 97.9, "HSE06": 80.2}, "agreement": "The methods agree on the sign of the wall's energy, and span 35% of the largest value. The methods agree on the sign of the barrier, and span 25% of the largest value.", "frame": "The wall lies in the xy plane, with the domain A above it and B below, and a step moves it upwards, so that B grows. From the non-polar parent, A's cations are shifted against its anions towards +x, and B's towards −x, and at a 90° wall both towards +z as well. A row is a line of atoms along x.", "in_r²SCAN+rVV10": {"single_domain": {"lattice_Å": {"a": 5.377, "b": 5.162, "c": 5.025}, "tensile_stress_GPa": {"a": 7.7, "b": 8.5, "c": 0.0}, "change_of_polarisation_as_the_wall_passes_by_Berry_phases_µC_per_cm2": 91.0}, "expansion_across_the_wall_pm": 6, "offset_of_A's_cation_lattice_from_B's_along_x_and_y_pm": [38, 32], "rows_across_the_wall": {"columns": "element, height above the wall (Å), shift along x (Å) from the middle of its four cations in the cubic parent", "rows": ["O -8.0 0.508", "O -8.0 0.002", "O -5.4 0.487", "O -5.4 -0.003", "O -2.7 0.398", "O -2.7 0.003", "O 0.0 0.000", "O 0.0 0.000", "O 2.7 -0.398", "O 2.7 -0.004", "O 5.4 -0.487", "O 5.4 0.003", "O 8.1 -0.509", "O 8.1 -0.002"]}, "bonds_and_charges": {"about": "An ion's neighbours are the counter-ions within 1.27 times the mean of its three shortest bonds.", "in_a_domain": {"O": {"least_and_most_Bader_charge": [-1.35, -1.34]}, "Zr": {"ions_by_number_of_neighbours": {"7": 4}, "shortest_mean_longest_bond_Å": [2.052, 2.181, 2.328], "least_and_most_Bader_charge": [2.69, 2.69]}}, "within_2.9_Å_of_the_wall": {"O": {"least_and_most_Bader_charge": [-1.36, -1.33]}, "Zr": {"ions_by_number_of_neighbours": {"7": 4}, "shortest_mean_longest_bond_Å": [2.044, 2.18, 2.391], "least_and_most_Bader_charge": [2.69, 2.69]}}, "the_same_at_the_top_of_the_step": {"Zr": {"ions_by_number_of_neighbours": {"6": 1, "7": 4, "8": 1}, "shortest_mean_longest_bond_Å": [2.035, 2.196, 2.521], "least_and_most_Bader_charge": [2.68, 2.7]}, "O": {"least_and_most_Bader_charge": [-1.35, -1.33]}}}, "step": {"wall's_area_in_the_cell_Å2": 25.9, "images'_energies_meV": [0, 10, 21, 13, 9, 41, 120, 28, 0], "share_of_the_step's_dipole_by_formal_charges": [0.0, 0.02, 0.0, 0.02, 0.01, 0.1, 0.5, 0.89, 1.0], "furthest_move": "O, by 0.70 Å"}}, "in_r²SCAN": {"lattice_Å": {"a": 5.392, "b": 5.173, "c": 5.043}, "tensile_stress_GPa": {"a": 7.0, "b": 8.2, "c": 0.0}, "change_of_polarisation_as_the_wall_passes_by_Berry_phases_µC_per_cm2": 84.7}, "in_PBEsol": {"lattice_Å": {"a": 5.362, "b": 5.151, "c": 5.01}, "tensile_stress_GPa": {"a": 7.5, "b": 8.2, "c": 0.0}, "change_of_polarisation_as_the_wall_passes_by_Berry_phases_µC_per_cm2": 93.1}, "band_edges": {"about": "On the k-mesh, with the potentials lined up in the middles of the domains.", "r²SCAN+rVV10": {"gap_of_a_single_domain_eV": 4.402, "gap_of_the_cell_with_walls_eV": 4.395, "shifts_of_its_valence_and_conduction_edges_eV": [-0.01, -0.02]}, "HSE06": {"gap_of_a_single_domain_eV": 5.525, "gap_of_the_cell_with_walls_eV": 5.527, "shifts_of_its_valence_and_conduction_edges_eV": [-0.01, -0.01]}}, "structure_in_r²SCAN+rVV10": {"about": "The atoms within 5.5 Å of the plane where the domains were joined, in Å.", "cell": [[5.025, 0.0, 0.0], [0.0, 5.162, 0.0], [0.0, 0.0, 53.881]], "atoms": ["O 3.572 3.848 -5.209", "O 1.543 1.434 -4.819", "Zr -0.190 2.473 -4.192", "Zr 2.313 -0.221 -3.899", "O 1.068 3.584 -2.882", "O 3.592 3.533 -2.502", "O 1.434 0.910 -2.173", "O 4.015 0.827 -3.275", "Zr -0.162 -0.264 -1.503", "Zr 2.321 2.481 -1.197", "O 1.245 3.972 -0.193", "O 3.778 3.770 0.193", "O 1.314 1.476 0.514", "O 3.710 1.104 -0.514", "Zr 0.161 2.844 1.502", "Zr 2.703 0.100 1.197", "O 1.431 4.209 2.502", "O 3.955 4.157 2.882", "O 1.009 1.753 3.275", "O 3.590 1.670 2.173", "Zr 0.189 0.107 4.192", "Zr 2.710 2.801 3.899", "O 1.451 3.893 5.209", "O 3.481 1.147 4.819"]}, "notes_on_the_results": {"doubts": ["So this form may be only metastable."]}, "run_times": ["r²SCAN+rVV10 relaxation of the unit cell in our DFT code, with starts or steps proposed by the learned potential PET-MAD, and its Berry phases, 2 runs (12 atoms): 42 to 110 s each on 8 vCPUs (AMD EPYC).", "r²SCAN+rVV10 relaxations and elastic bands of a clean wall in our DFT code, with starts or steps proposed by the learned potential PET-MAD and a rough term for long-range fields (120 atoms): 2,100 s on 16 vCPUs (AMD EPYC).", "r²SCAN+rVV10 single points in our DFT code, with a search for lower electronic states (120 atoms): 507 s on 16 vCPUs (AMD EPYC).", "LDA relaxation of the unit cell in our DFT code, with starts or steps proposed by the learned potential PET-MAD, and its Berry phases, 2 runs (12 atoms): 42 to 56 s each on 8 vCPUs (AMD EPYC).", "LDA single points in our DFT code, with a search for lower electronic states (120 atoms): 109 s on 16 vCPUs (AMD EPYC).", "HSE06 relaxation of the unit cell in our DFT code, with starts or steps proposed by the learned potential PET-MAD, 2 runs (12 atoms): 51 to 61 s each on 8 vCPUs (AMD EPYC).", "HSE06 single points in our DFT code, with a search for lower electronic states (120 atoms): 86 s on one H200.", "r²SCAN relaxation of the unit cell in our DFT code, with starts or steps proposed by the learned potential PET-MAD, and its Berry phases, 2 runs (12 atoms): 49 to 111 s each on 8 vCPUs (AMD EPYC).", "r²SCAN relaxations and elastic bands of a clean wall in our DFT code, with starts or steps proposed by the learned potential PET-MAD and a rough term for long-range fields (120 atoms): 1,712 s on 16 vCPUs (AMD EPYC).", "r²SCAN single points in our DFT code, with a search for lower electronic states (120 atoms): 436 s on 16 vCPUs (AMD EPYC).", "PBEsol relaxation of the unit cell in our DFT code, with starts or steps proposed by the learned potential PET-MAD, and its Berry phases, 2 runs (12 atoms): 51 to 57 s each on 8 vCPUs (AMD EPYC).", "PBEsol relaxations and elastic bands of a clean wall in our DFT code, with starts or steps proposed by the learned potential PET-MAD and a rough term for long-range fields (120 atoms): 1,414 s on 16 vCPUs (AMD EPYC).", "PBEsol single points in our DFT code, with a search for lower electronic states (120 atoms): 107 s on 16 vCPUs (AMD EPYC)."]}